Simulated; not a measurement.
{"formula": "RbAgMnSe2", "space_group": "Cmme", "property": "altermagnetism and spin splitting", "method": {"name": "r²SCAN+rVV10", "program": "dft", "known_error": "Its classing of a given order agreed with a second analysis for all 137 antiferromagnets in our tests, so it is as sure as the calculated order and structure."}, "notes": ["The remaining notes are on the crystal's structure and ground state.", "Without a U, the gap in r²SCAN+rVV10 of a compound with moments on an open d shell can be several times too narrow.", "r²SCAN+rVV10 can choose the wrong magnetic order, or give one to a crystal that really has none."], "structure": {"cell": {"a": 5.983, "b": 14.194, "c": 6.275}, "sites": [["Rb", "4g", 0, 0.25, 0.2306], ["Ag", "4c", 0, 0, 0], ["Mn", "4b", 0.25, 0, 0.5], ["Se", "8m", 0, 0.1139, 0.7016]], "relaxed_in": "r²SCAN+rVV10", "starting_structure": "a calculated one from the Alexandria database"}, "values": {"is_altermagnet": false, "largest_spin_moment_within_a_sphere_μB": 4.14}, "ground_state": {"method": "r²SCAN+rVV10", "program": "dft", "energy_above_hull_meV_per_atom": 10, "magnetic_order": "antiferromagnetic"}, "notes_on_the_results": {"notes": ["In the calculated order, spins are opposed in all of the Mn–Mn pairs at 2.99 Å. The real crystal's pattern can be another.", "It isn't an altermagnet, since a translation takes one spin's atoms to the other's, which makes the two spins' bands the same at every k-point. None of the orders that were searched is one."]}}